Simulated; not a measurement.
{"formula": "ScHfSb", "space_group": "I4/mmm", "property": "plasma frequency and Fermi velocity", "method": {"name": "r²SCAN", "program": "The DFT code and BoltzTraP2 26.3.1", "known_error": "In our tests on 28 metals, its plasma frequencies missed the measured ones by 13% in the median and were mostly too high, most of all in the magnets Fe and FeSn, at 1.7 and 2.6 times the measured."}, "notes": ["BoltzTraP2 interpolated the bands from 918 irreducible k-points. The sums over the Fermi surface are at 300 K, without spin–orbit coupling. The plasma frequency is Drude's, unscreened. All electrons are taken to have one mean free path λ, which isn't calculated. Correlations that make electrons heavier are left out."], "caution": "The crystal's structure or ground state is in some doubt; see the notes after the results.", "values": {"plasma_frequency_eV": 3.55, "rms_fermi_velocity_1e5_m_per_s": 3.42, "resistivity_times_mean_free_path_1e-16_ohm_m2": 14.6, "lowest_plasma_frequency_eV": 2.85, "highest_plasma_frequency_eV": 3.85, "resistivity_times_mean_free_path_along_best_axis_1e-16_ohm_m2": 12.7, "resistivity_times_mean_free_path_along_worst_axis_1e-16_ohm_m2": 20.7}, "structure": {"cell": {"a": 4.153, "c": 15.791}, "sites": [["Sc", "4e", 0, 0, 0.1734], ["Hf", "4c", 0, 0.5, 0], ["Sb", "4e", 0, 0, 0.3603]], "relaxed_in": "r²SCAN", "starting_structure": "a calculated one from the Alexandria database"}, "ground_state": {"method": "r²SCAN", "program": "dft", "energy_above_hull_meV_per_atom": 33, "magnetic_order": "none"}, "notes_on_the_results": {"notes": ["The plasma frequency is 3.85 eV in the ab plane and 2.85 along c, with a root mean square of 3.55. On their own k-mesh, these sums have 0.93 states per eV and atom at the Fermi level.", "The resistivity times λ is 12.7 × 10⁻¹⁶ Ω m² in the ab plane and 20.7 along c, with a harmonic mean of 14.6.", "The remaining notes are on the crystal's structure and ground state.", "Another structure of this formula, one from Alexandria in space group P4/nmm, lies 15 meV per atom below the crystal."]}, "run_times": {"this_property": ["r²SCAN single point with band energies, 2 runs (6 atoms, 400 k-points): 13 s (bands at 60 k-points) and 18 s (bands at 161 k-points) on 4 vCPUs (AMD EPYC).", "r²SCAN single point with band energies, 5 runs (6 atoms, 400 k-points): from 7 s (bands at 320 k-points) to 13 s (bands at 918 k-points) on 16 vCPUs, summing to 47 s.", "BoltzTraP2, band interpolation and Boltzmann transport, 4 runs (6 atoms, 5 bands): from 4 s (60 irreducible k-points) to 9 s (918 irreducible k-points) on 4 vCPUs (Intel Xeon), summing to 22 s.", "Together these used 16 vCPU-minutes."]}}